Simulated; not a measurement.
{"formula": "Hg2ZnTe3", "space_group": "Cc", "property": "point defect", "of": {"defect": "Fe on Zn's site"}, "method": {"name": "HSE06 supercell at one k-point, with the atoms held where r²SCAN+rVV10 left them after a search in PBEsol, and corrected for its size", "program": "VASP 6.6.1, with our DFT code for the band gap and the permittivities, and pydefect 0.10.1 for the correction", "known_error": "Twelve levels of V to Ni in five semiconductors, none an oxide or halide, lay 0.2 eV too near the valence band on average and up to 0.75."}, "notes": ["Where Fe has a partly filled d or f shell, its levels are less sure, since its structures and spins come from semilocal functionals, and a hybrid too can misplace such a shell.", "An electron that might trap itself beside it wasn't sought. Only the nearest neighbours are listed, so longer bonds may be left out.", "The remaining notes are on the crystal's structure and ground state.", "With spin–orbit coupling a gap in r²SCAN+rVV10 is usually too narrow, so it needn't be nearer the real one than the gap without."], "caution": "Some of these results are doubtful; see the notes after them.", "structure": {"cell": {"a": 7.79, "b": 13.539, "c": 7.785, "beta": 109.25}, "sites": [["Hg", "4a", 0, 0.0847, 0], ["Hg", "4a", 0.0037, 0.2551, 0.4996], ["Zn", "4a", 0.0009, 0.42, 0.9984], ["Te", "4a", 0.1163, 0.4261, 0.3588], ["Te", "4a", 0.1212, 0.2603, 0.8824], ["Te", "4a", 0.1428, 0.0846, 0.3833]], "relaxed_in": "r²SCAN+rVV10", "starting_structure": "a calculated one from the Alexandria database"}, "values": {"host_band_gap_eV": 0.66, "stable_charges": [0], "transition_levels": []}, "ground_state": {"method": "r²SCAN+rVV10", "program": "our DFT code", "energy_above_hull_meV_per_atom": 5, "magnetic_order": "none"}, "notes_on_the_results": {"notes": ["Charges from +4 to −2 were calculated, in a supercell of 48 atoms whose images lie 11.9 Å apart. There, at one mean-value k-point, away from Γ, VASP relaxed 34 defect structures with PBEsol, and then, with r²SCAN+rVV10, the best at each charge that the defect held. A relaxation stops, often at its first step in the second functional, once it is predicted to gain under 4 meV more in the first or 8 meV in the second, and that gain is counted. One that runs out of steps may have up to 50 meV left. The size correction (after Kumagai and Oba) uses a static permittivity of 16.3 to 16.6 by axis, from our DFT code's perturbation theory with r²SCAN. That functional gives this crystal a direct gap of only 0.23 eV, so the permittivity is a rough one, from a coarse k-mesh that avoids the points of high symmetry.", "VASP then ran HSE06 on three of the defect's structures and on the perfect cell, with the atoms held. Those are the states that were stable in r²SCAN or might become so, with any other spin that lay lowest in PBEsol but that neither of the two could hold, and the hybrid hasn't tested any other charge. The valence-band top is the perfect cell's highest level, moved by r²SCAN's step from its k-point to the true top, and the gap of 0.7 eV is HSE06's by our DFT code. Spin–orbit coupling is left out, and may narrow that gap by up to a few tenths of an eV.", "The defect is neutral at every Fermi level, with no level found in the gap. No positive state was found to be stable in the gap (though the crossing (+1/0) lies only 0.18 eV inside the valence band). No negative state was found to be stable in the gap.", "Counting from the valence-band top, the study from r²SCAN+rVV10's energies, in the same gap, has (+1/0) at 0.26 eV.", "At a charge of 0, with four unpaired electrons and 95% of the atoms' spin on one Fe, it has 4 Te at 2.60 to 2.63 Å, where Zn had 4 Te at 2.64 Å.", "The remaining notes are on the crystal's structure and ground state.", "In r²SCAN+rVV10, a gap as narrow as this crystal's is often half the real one, or less."]}, "run_times": {"this_property": ["Our DFT code, r²SCAN single point, 2 runs (12 atoms): 32 s (3×3×3 k-mesh) and 72 s (108 k-points) on 4 vCPUs (Intel Xeon).", "Our DFT code, r²SCAN single point with band energies, 4 runs (12 atoms): from 21 s (60 k-points, bands at 4 k-points) to 75 s (4×4×4 k-mesh, bands at 94 k-points) on 4 vCPUs, summing to 2.6 min.", "Our DFT code, HSE06 single point (12 atoms, 36 k-points): 1.7 min on 16 vCPUs (AMD EPYC).", "Our DFT code, HSE06 single point with band energies (12 atoms, 36 k-points, bands at 5 k-points): 4.6 min on 16 vCPUs (Intel Xeon).", "Our DFT code, r²SCAN DFPT permittivity and Born charges with their ground state (12 atoms, 3×3×3 k-mesh): 14 min on 4 vCPUs (AMD EPYC 9R45).", "Our DFT code, r²SCAN DFPT Γ-point phonons with their ground state (12 atoms, 3×3×3 k-mesh): 3.7 min on one H100 GPU.", "pydefect, finite-size charge corrections, 40 runs: 2 to 5 s each on 4 vCPUs, summing to 1.7 min.", "Its runs, timed or not, include those on the perfect crystal, and the semilocal search for the defect's structures."]}}